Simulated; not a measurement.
{"formula": "CaY2Ga2", "space_group": "P4/mbm", "property": "electric field gradients and quadrupole couplings", "method": {"name": "r²SCAN", "program": "dft", "known_error": "These runs use the DFT code's usual PAW data, as the ground state did."}, "notes": ["The gradients are for atoms at rest. Vzz is the tensor's principal value of largest size. A coupling is the size of eQVzz/h, for the isotope's tabulated quadrupole moment Q (Stone, IAEA, INDC(NDS)-0833, 2021).", "The gradients are those of the magnetic state, whose order, uneven filling of the orbitals or slight distortion can give a site a gradient or an asymmetry that the structure's symmetry forbids. Where it makes a site's atoms differ, the largest is given. An NQR line leaves out the hyperfine field of that order, which would split it."], "caution": "Some of these results are doubtful; see the notes after them.", "structure": {"cell": {"a": 7.927, "c": 4.108}, "sites": [["Ca", "2a", 0, 0, 0], ["Y", "4h", 0.1741, 0.6741, 0.5], ["Ga", "4g", 0.3814, 0.8814, 0]], "relaxed_in": "r²SCAN", "starting_structure": "a calculated one from the Alexandria database"}, "values": {"sites": {"Ca": {"Vzz_1e21_V_per_m2": 3.47, "asymmetry": 0.0, "isotope": "43Ca", "quadrupole_coupling_size_MHz": 3.42, "highest_NQR_line_MHz": 0.733}, "Y": {"Vzz_1e21_V_per_m2": 6.26, "asymmetry": 0.23}, "Ga": {"Vzz_1e21_V_per_m2": -3.66, "asymmetry": 0.44, "Vzz_axis": "at right angles to c", "isotope": "69Ga", "quadrupole_coupling_size_MHz": 15.2, "highest_NQR_line_MHz": 7.82}}}, "ground_state": {"method": "r²SCAN", "program": "dft", "energy_above_hull_meV_per_atom": 53, "magnetic_order": "ferromagnetic", "kind_of_order_is_decided_in_this_method": false}, "notes_on_the_results": {"notes": ["By Löwdin's projections in the DFT code, Ga's p orbital along the axis of Vzz holds 1.00 electrons, and the two across it 0.84 each on average. These counts move charge from anions to cations, so they compare only between sites with like neighbours, and to about 0.03 electron. In our tests an imbalance of under 0.2 electron followed the gradient poorly.", "At Ca and Y, a coarser mesh of k-points may change the gradient by up to a quarter, or by 0.04 × 10²¹ V/m² where it is small.", "The remaining notes are on the crystal's structure and ground state.", "DFT often gives a metal weak moments that the real one lacks, so this one's may not be real."]}, "run_times": {"this_property": ["r²SCAN single point with electric field gradients (10 atoms, 1,536 k-points, spin-polarised): 86 s on 16 vCPUs (Intel Xeon).", "r²SCAN single point with electric field gradients on a coarser k-mesh as a check (10 atoms, 704 k-points, spin-polarised): 2.3 min on 4 vCPUs (Intel Xeon).", "r²SCAN single point, 2 runs (10 atoms, 350 k-points, spin-polarised): 24 s each on 16 vCPUs (AMD EPYC).", "Together these used 45 vCPU-minutes."]}}